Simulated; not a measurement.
{"formula": "Rb3LiHg2F9", "space_group": "P-3m1", "property": "magnetocrystalline anisotropy and orbital moments", "method": {"name": "r²SCAN with spin–orbit coupling, by second variation with a local stand-in for r²SCAN's exchange–correlation kernel in the spins' response", "program": "dft", "known_error": "On 20 ferromagnetic metals in our tests, given their measured structures and orders, it had the measured easy direction for 15 and the anisotropy constant within a factor of two for 10, but another order can reverse its sign."}, "notes": ["These values belong to the calculated collinear order, which may well not be the real one, and another order would have others.", "The finest k-mesh has 1,152 points, with 137 empty bands and a smearing of 0.1 eV.", "An element's sites are numbered as they come in the structure.", "The remaining notes are on the crystal's structure and ground state.", "Without a U, r²SCAN can turn an insulating oxide or halide with moments into a metal.", "r²SCAN can give a metal moments that are too large, or that the real one lacks, and can choose the wrong order."], "caution": "The crystal's structure or ground state is in some doubt; see the notes after the results.", "structure": {"cell": {"a": 6.099, "c": 7.522}, "sites": [["Rb", "1a", 0, 0, 0], ["Rb", "2d", "1/3", "2/3", 0.3452], ["Li", "1b", 0, 0, 0.5], ["Hg", "2d", "1/3", "2/3", 0.8156], ["F", "3e", 0.5, 0, 0], ["F", "6i", 0.1582, 0.8418, 0.6605]], "relaxed_in": "r²SCAN", "starting_structure": "a calculated one from the Alexandria database"}, "values": {"anisotropy_constant_MJ_per_m3": null}, "ground_state": {"method": "r²SCAN", "program": "dft", "energy_above_hull_meV_per_atom": 0, "magnetic_order": "ferromagnetic", "kind_of_order_is_decided_in_this_method": false}, "notes_on_the_results": {"notes": ["None of the figures below is given as a value, since it is an oxide or a halide that comes out as a metal, which is often false and then spoils the anisotropy.", "Spin–orbit coupling is added to the collinear state by second variation. In r²SCAN the spin moments within atomic spheres are Hg 0.17, F1 0.10, F2 0.07 μB.", "The easy axis comes out as c. Spins at right angles to it, along a, cost 0.0020 meV per magnetic atom more, so K = 0.0026 MJ/m³, to within about 0.0020 from the k-points and their smearing.", "Orbital moments within atomic spheres, in second variation, with the spins along c and then along a, and positive where parallel to the atom's spin: Hg 0.072 and 0.072; F1 −0.006 and −0.006; F2 −0.004 and −0.004 μB.", "The remaining notes are on the crystal's structure and ground state.", "The magnetic order is undecided, since the lowest states are too close to rank with confidence.", "The Hg ions lie on a symmetry axis and, by a rough count from the net moment, may have their d level partly filled, and no run started from a Jahn–Teller distortion that alternates from ion to ion. So r²SCAN could have missed a gap that needs such a distortion, or an order of the orbitals or charges.", "The ground state's Fermi level lies about 0.2 eV below a gap of about 2.7 eV, with 1 hole between them for every 15 atoms."]}, "run_times": {"this_property": ["r²SCAN single point with force-theorem magnetic anisotropy, 2 runs (15 atoms, 144 k-points, spin-polarised): 16 s and 2.0 min (1,152-point k-mesh for the non-self-consistent bands) on 16 vCPUs.", "pymatgen, Ewald sums of magnetic dipoles: 1 s on 4 vCPUs (AMD EPYC).", "Together these used 36 vCPU-minutes."]}}